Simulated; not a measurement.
{"formula": "ZrGeSe3S", "space_group": "Cmc2_1", "property": "spin–orbit splittings at the band edges", "method": {"name": "r²SCAN with spin–orbit coupling", "program": "dft", "known_error": "In our tests on 11 semiconductors with no atom heavier than tellurium, r²SCAN's split-off energies were typically 5% under the measured ones (in Carrier and Wei, arXiv:cond-mat/0403409), while its gaps are usually too narrow, and its spin splittings have had only one test against measurement (Sakano et al., arXiv:1205.3005)."}, "notes": ["The bands, and so the gap, were made self-consistent with spin–orbit coupling, with no atom moved.", "Coordinates of k are in the reciprocal axes of the conventional cell."], "caution": "The crystal's structure or ground state is in some doubt; see the notes after the results.", "structure": {"cell": {"a": 3.7, "b": 14.891, "c": 10.46}, "sites": [["Zr", "4a", 0, 0.1506, 0], ["Ge", "4a", 0, 0.2769, 0.2042], ["Se", "4a", 0, 0.1158, 0.7324], ["Se", "4a", 0, 0.2228, 0.4255], ["Se", "4a", 0, 0.4842, 0.4804], ["S", "4a", 0, 0.4042, 0.6603]], "relaxed_in": "r²SCAN+rVV10", "starting_structure": "a calculated one from the Open Quantum Materials Database"}, "values": {"r²SCAN_gap_without_the_coupling_eV": 0.9, "r²SCAN_gap_with_the_coupling_eV": 0.88, "valence_top_at": "near k = (0.02, 0.99, 0)", "conduction_bottom_at": "near k = (0, 0.01, 0.45)", "valence_spin_splitting_meV": 9, "valence_spin_splitting_coefficient_α_eV_Å": 0.18, "conduction_spin_splitting_meV": 0}, "ground_state": {"method": "r²SCAN+rVV10", "program": "dft", "energy_above_hull_meV_per_atom": 52, "magnetic_order": "none"}, "notes_on_the_results": {"notes": ["Without the coupling, neither edge is a threefold level that lies clear of the other bands, so no split-off energy is given.", "Spins at the valence edge: the band's two branches lie 9.1 meV apart. The edge lies 0.027 Å⁻¹ from the zone-boundary point k = (0, 1, 0), where time reversal makes them meet, and 2.0 meV higher than the band there. Near that point they part by 2αk, with a linear coefficient α of 0.18 eV Å along [1 0 0], 0.07 along [0 1 0], and next to nothing at right angles to both. The spins mix Rashba's pattern with Dresselhaus's. Their component along any one axis makes up at most 86% of their squared length, with each direction of k weighted by its splitting squared.", "Spins at the conduction edge: the band's two branches lie within 1 meV of each other. The edge lies 0.029 Å⁻¹ from the zone-boundary point k = (0, 0, 0.5), where time reversal makes them meet, and 2.9 meV lower than the band there. That is more than the splitting, so the edge has been moved by something else, and no Rashba coefficient describes it.", "The remaining notes are on the crystal's structure and ground state.", "At its size, the gap in r²SCAN+rVV10 is typically 20 to 40% too narrow, by our tests, and can be under half the real one."]}, "run_times": {"this_property": ["r²SCAN single point, 2 runs (12 atoms): 11 s (48 k-points) and 27 s (144 k-points) on 4 vCPUs (AMD EPYC).", "r²SCAN single point with band energies (12 atoms, 96 k-points, bands at 100 k-points): 16 s on 16 vCPUs (AMD EPYC).", "r²SCAN single point with band energies (12 atoms, 96 k-points, bands at 8 k-points): 26 s on 4 vCPUs (AMD EPYC).", "r²SCAN+SOC single point with band energies (12 atoms, 81 k-points, with a search for the band edges): 5.8 min on 16 vCPUs (AMD EPYC).", "Together these used 1.7 vCPU-hours."]}}